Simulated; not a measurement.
{"defect": "a vacancy of O", "passivant": "2 F", "place": "0.6 Å into the amorphous Si₄O₅N₂ from interface 1, Si(001) under Si₄O₅N₂", "stack": "Si₄O₅N₂ on Si(001)", "series": ["the passivants of one O vacancy (at O213, a vacancy of O) in a stack of Si₄O₅N₂ on Si(001), by the passivant", "2 F at the O vacancy of amorphous Si₄O₅N₂ in a stack of Si₄O₅N₂ on Si(001), by its depth at interface 1, Si(001) under Si₄O₅N₂"], "model": "The clean cell has 236 atoms and is 11.5 × 11.5 Å in the plane. It repeats 18 Å of Si and 11 Å of amorphous Si₄O₅N₂, with no vacuum. In the plane the Si has r²SCAN's lattice constant (a = 5.444 Å). The film is one small, fully bonded network of about 2.4 g/cm³, which stands in for the glass. The channel's atoms with one, two and three bonds to O or N number 4, 4 and 1 at interface 1, and 4, 5 and 3 at interface 2. The cell is one of 48 networks that were annealed by switching bonds under a model of springs, with six H atoms on chosen sorts of site. The learned potential PET-MAD relaxed the lowest, and r²SCAN chose among eight for a low energy, a clean gap, a small field in the channel and a usual density. The cell was aged until 47 anneals and pushes with PET-MAD proposed nothing that r²SCAN put 0.01 eV lower. r²SCAN then relaxed its atoms and its period. A real interface has many local structures, and this is only one.", "method": "Plane-wave PAW DFT in our DFT code, with waves that fade out about a cutoff of 510 eV and end at 561, the one k-point (¼, ¼, ¼) and 0.01 eV of Gaussian smearing. The meta-GGA r²SCAN and the screened hybrid HSE06 each relaxed all the atoms, at a fixed lattice. The learned potential PET-MAD, which knows no charge, relaxed 48 starts of the bare defect and 54 with the passivant, and proposed their forms. Rough neutral single points, and then the relaxed states' orbitals, suggested which charges could be stable with the Fermi level between about -1.6 and 2.7 eV on HSE06's scale below. No charge past ±4 was tried, nor past ±2 in a cell that differs from the clean one only by an O atom or an added H. r²SCAN relaxed the likeliest forms, and any that were built by rule, with the charge +2, +1, 0, −1 or −2 when bare and 0 with the passivant. In each charge that the bare defect or the passivated one held, it also relaxed any new form among the lowest two that another learned potential found from those forms and 32 or more distortions. For the bare and the passivated defect that search had two rounds, whose starts and forms are counted together, repeats included. The second had more and other distortions, and handed up to twice as many forms to r²SCAN. HSE06 relaxed the lowest of them, and further starts. Each charge's lowest state was then solved again with a free spin and a search for lower electronic states. A charge counts only if it stays at the defect, and its periodic images are removed by this study's own solution of Komsa and Pasquarello's model for layered dielectrics. The single points are only of the charges that HSE06 holds. So small a cell can't show a shallow level. A layer's band edges are calculated apart, in the same functional on a k-mesh, and lined up by the potential at its inner atoms. They are the bulk material's, and lack a thin layer's confinement, though a monolayer's are those of the lone sheet. A crystal's have r²SCAN's shift from spin–orbit coupling, which nothing else has, and a glass's lie in the tails of its bands. No energy has vibrations or temperature.", "known_errors": "Against 10 measured activation energies of H₂'s reaction with dangling bonds and of the H's loss, with zero-point terms, HSE06 was 0.35 eV off on average (16% of their size). That missed our marks, but beat predicting no change between like cases. The others' mean misses were: HISS 0.36 eV (17%), r²SCAN 0.39 eV (18%). At the Si and Ge of a channel, its barriers counted from H₂ in the gas were on average 0.33 eV too low (21%), and its energies to free an H atom 0.48 eV too high (18%). Some of the measured barriers count from H₂ dissolved in the oxide, which could move that first error by 0.1 eV (6%) either way. Those are all in Si, SiGe, SiC or SiO₂, and no other material's, passivant's or step's energy was checked. r²SCAN's anharmonic X–H stretches were on average 2.6% from 12 measured ones, some of them on free surfaces. That failed our check, as it did no better between like cases than predicting no change. Against 10 measured levels of dangling bonds at Si and SiC under SiO₂, HSE06 was 0.58 eV off on average (28% of the gap). That failed our check, as it did no better between like cases than predicting no change. On Si its +1/0 levels were on average 0.31 eV too low (28%), and its 0/−1 levels 0.13 eV too high (12%). On SiC those of a C adatom over a second-layer C, which may not be the measured centre, were 2.01 eV too high (62%). Against 46 measured levels of main-group defects in bulk crystals, placed in the middle of such stacks' channels, HSE06 gave a value for 43, and was 0.13 eV off on average (7% of the gap). That missed our marks, but beat predicting no change between like cases. Against 24 measured levels of transition metals placed likewise, HSE06 was 0.18 eV off on average (13% of the gap). That passed our check. Against 9 measured levels in insulators, which are less surely assigned, HSE06 gave a value for 7, and was 0.54 eV off on average (8% of the insulator's calculated gap), mostly too low. That missed our marks, but beat predicting no change between like cases. Against 36 measured valence offsets at insulators, HSE06 was 0.73 eV off on average (36% of their size), mostly too low. That missed our marks, but beat predicting no change between like cases. HSE06's isotropic hyperfine couplings were a median of 22% from 9 measured ones. That missed our marks, but beat predicting no change between like cases. A 4×4 k-mesh moved r²SCAN's formation energies of seven defects by up to 0.03 eV (about 1%) in a stack on Si that is 12 Å wide, and a Si vacancy's by 0.18 eV (about 5%) in one of 11 Å. The search for forms had one round unless the method says two, and it can miss a lower one, above all in a glass. After one round, a harder search put some charge over 0.1 eV lower in r²SCAN in 18 of 70 random defects, by 0.55 eV on average (19% of those formation energies) and up to 1.3. After two, a third round did so in 8 of 50 others, by 0.47 eV on average (23% of those formation energies) and up to 1.0. A state with fewer than two unpaired electrons had our DFT code's light search for lower electronic states, and its standard one lowered none of 180 such states. In 139 defects, VASP's r²SCAN levels on the same structures differed by 0.02 eV on average (0.8% of the first layer's HSE06 gap). In 73 cases drawn at random, a wider search from another seed found a passivated form over 0.1 eV lower in r²SCAN for 21, by up to 3.44 eV (74% of its binding energy). In 69 cases, VASP's r²SCAN binding energy on the same structures differed by 0.03 eV on average (0.5%).", "notes": ["The lone interstitial: In HSE06's charge −1 it brings the new bond Si171–F237.", "Bare: The defect may have further levels in its own layer's wider gap, since a charge whose orbital lies in the bands of Si can't be kept on it here.", "Bare: At a level outside the gap of Si, one of the two charges would in time give its carrier to those bands. It stays at the defect here, since this thin cell's gap is wider or its own atoms hold it.", "With the passivant: No other charge was run, as no form had an orbital at the defect that could take one in that range. This cell can't show a shallow level.", "With the passivant: The defect may have further levels in its own layer's wider gap, since a charge whose orbital lies in the bands of Si can't be kept on it here.", "With the passivant: In charge 0 it lies 1.7 Å into the amorphous Si₄O₅N₂ from interface 1, Si(001) under Si₄O₅N₂."], "conventions": "Edges, levels and orbitals count from each functional's own valence edge of Si, where that layer comes nearest to the bare defect, though a lone interstitial inside that layer counts from the edge at its own place. A built-in field makes that edge vary with depth, which moves any energy that changes the charge. A binding energy is what it takes to remove the passivant, and a reaction energy is negative where passivation gives energy off. An energy at an edge or at mid-gap has the Fermi level there in Si, and each defect in its lowest held charge. Atoms keep their numbers in the clean stack, added ones follow those, and z runs across the layers. Each near atom is at its periodic image nearest the defect, so a bond may cross the cell's edge. An IAO charge is an atom's charge in our DFT code's intrinsic atomic orbitals.", "band_edges_eV": {"HSE06": {"Si": {"valence": 0.0, "conduction": 1.13}, "amorphous Si₄O₅N₂": {"valence": -2.47, "conduction": 3.53}}, "HISS": {"Si": {"valence": 0.0, "conduction": 1.41}, "amorphous Si₄O₅N₂": {"valence": -2.8, "conduction": 4.06}}, "TASK": {"Si": {"valence": 0.0, "conduction": 1.0}, "amorphous Si₄O₅N₂": {"valence": -2.36, "conduction": 4.27}}, "r²SCAN": {"Si": {"valence": 0.0, "conduction": 0.76}, "amorphous Si₄O₅N₂": {"valence": -2.08, "conduction": 2.96}}, "G₀W₀ from HSE06, in the bulk crystal, on HSE06's scale, with no like correction to the defect's levels": {"known_error": "G₀W₀'s edges aren't shown to be better than the hybrids'. It has no vertex terms or vibrations, its gap of Si is 1.41 eV, or 26% over the 1.12 measured at room temperature, and a start from r²SCAN made seven crystals' gaps 6 to 15% narrower.", "Si": {"valence": -0.55, "conduction": 0.86}}}, "binding_energy_eV": {"against 2 free F atoms": {"with both in charge 0": {"HSE06": 11.25, "HISS": 11.69, "r²SCAN": 11.63}, "at the valence edge": {"HSE06": 11.25, "HISS": 11.69, "r²SCAN": 11.63}, "at mid-gap": {"HSE06": 11.25, "HISS": 11.69, "r²SCAN": 11.63}, "at the conduction edge": {"HSE06": 11.25, "HISS": 11.69, "r²SCAN": 11.63}}, "against 2 separate atoms of interstitial F, as found at one place 4.7 Å into the amorphous Si₄O₅N₂": {"at the valence edge, where HSE06 gives that the charge −1": {"HSE06": 5.39, "r²SCAN": 4.61}, "at mid-gap, where HSE06 gives that the charge −1": {"HSE06": 4.27, "r²SCAN": 3.85}, "at the conduction edge, where HSE06 gives that the charge −1": {"HSE06": 3.14, "r²SCAN": 3.09}}}, "reaction_energy_at_mid-gap_eV": {"exchanging atoms with F₂ molecules": {"HSE06": -9.69, "HISS": -10.4, "r²SCAN": -9.92}, "from 2 HF, giving off H₂": {"HSE06": -3.88, "HISS": -4.32, "r²SCAN": -4.29}}, "effect on the gap of Si": {"bare, it is neutral across the gap; with the passivant, it is neutral across the gap": ["HSE06", "HISS", "r²SCAN"]}, "lowest_held_charges_as_the_Fermi_level_rises_through_that_gap": {"bare": {"HSE06": ["0"], "HISS": ["0"], "TASK": ["0"], "r²SCAN": ["0"]}, "passivated": {"HSE06": ["0"], "HISS": ["0"], "r²SCAN": ["0"]}}, "charge_transition_levels_eV": {"bare": {"+2/+1, which are never the lowest together in HSE06": {"HSE06": -0.09, "HISS": 0.06, "TASK": -0.42, "r²SCAN": -0.43}, "+2/0": {"HSE06": -0.36, "HISS": -0.14, "TASK": -0.67, "r²SCAN": -0.63}, "+1/0, which are never the lowest together in HSE06": {"HSE06": -0.62, "HISS": -0.35, "TASK": -0.92, "r²SCAN": -0.83}, "0/−1": {"HSE06": 1.62, "HISS": 1.78, "TASK": 1.35, "r²SCAN": 1.3}, "−1/−2": {"HSE06": 1.94, "HISS": 2.35, "TASK": 1.97, "r²SCAN": 1.6}}, "passivated": "No deep level was found."}, "agreement_of_the_functionals": {"spread_of_the_binding_energy_at_mid-gap": "0.44 eV, or 4% of HSE06's binding energy", "all_give_the_reaction_with_the_elements_one_sign": true, "all_give_one_effect_on_the_gap": true}, "bare_at_mid-gap_in_HSE06": [{"charge": "0", "net_spin_moment_mu_B": 0, "atoms": [{"atom": "Si157", "bonds_angstrom": {"O185": 1.618, "O202": 1.64, "N134": 1.76}, "bond_angles_degrees": [101.5, 103.5, 110.5], "iao_charge": 1.33, "iao_charge_in_the_clean_stack": 1.73}, {"atom": "Si117", "bonds_angstrom": {"O187": 1.635, "Si103": 2.433, "Si108": 2.589}, "bond_angles_degrees": [94.1, 100.7, 111.1], "iao_charge": 0.53, "iao_charge_in_the_clean_stack": 1.08}], "distances_across_the_defect_angstrom": {"Si157–Si117": 2.72}, "largest_move_of_a_host_atom_angstrom": {"within 5 Å": 0.25, "beyond": 0.07}, "included_correction_for_periodic_images_eV": 0.0}], "passivated_in_HSE06": [{"charge": "0", "net_spin_moment_mu_B": 0, "atoms": [{"atom": "F237", "bonds_angstrom": {"Si157": 1.604}, "iao_charge": -0.55}, {"atom": "F238", "bonds_angstrom": {"Si117": 1.602}, "iao_charge": -0.54}, {"atom": "Si157", "bonds_angstrom": {"O185": 1.601, "F237": 1.604, "O202": 1.614, "N134": 1.7}, "bond_angles_degrees": [102.4, 103.9, 104.9, 108.1, 113.2, 124.5], "iao_charge": 1.77, "iao_charge_in_the_clean_stack": 1.73}, {"atom": "Si117", "bonds_angstrom": {"F238": 1.602, "O187": 1.621, "Si103": 2.343, "Si108": 2.413}, "bond_angles_degrees": [96.3, 101.1, 108.7, 109.9, 119.6, 121.2], "iao_charge": 1.12, "iao_charge_in_the_clean_stack": 1.08}], "distances_across_the_defect_angstrom": {"Si157–Si117": 4.69}, "new_bonds_angstrom": {"Si117–F238": 1.6, "Si157–F237": 1.6}, "largest_move_of_a_host_atom_angstrom": {"within 5 Å": 1.26, "beyond": 0.13}, "included_correction_for_periodic_images_eV": 0.0, "near_atoms_angstrom": {"Si157": [0.57, 0.21, 1.46], "N134": [1.79, 0.25, 0.28], "F238": [-0.76, -0.25, -1.68], "O185": [-0.11, -1.24, 1.43], "O202": [-0.66, 1.25, 1.55], "F237": [1.4, 0.49, 2.81], "Si117": [-1.29, -1.54, -2.47], "O187": [-1.44, -2.6, -1.26], "Si180": [2.7, 1.79, 0.32], "O199": [-2.57, 1.46, -1.88], "O191": [2.04, 3.03, 1.24], "O212": [1.28, -2.63, 3.02], "Si115": [-1.79, 2.54, -2.91], "Si103": [0.51, -1.67, -3.98], "O192": [-0.94, 1.17, 4.15], "H148": [3.63, -0.83, 2.38], "O200": [0.58, -0.88, 4.94], "Si108": [-3.34, -1.41, -3.73], "Si155": [1.64, -2.02, 4.51], "Si152": [-0.44, 0.28, 5.39], "H144": [1.81, 3.3, 4.11], "O209": [3.12, -1.36, 4.72]}}], "higher_forms_with_the_passivant": {"charge 0": {"r²SCAN": [{"eV_higher": 0.18, "net_spin_moment_mu_B": 0, "new_bonds_angstrom": {"Si117–F237": 1.6, "Si157–F238": 1.59}}]}}, "run_times": ["r²SCAN relaxation in our DFT code, 40 runs (235 to 237 atoms): 57 to 963 s each on 16 vCPUs (AMD EPYC, AMD EPYC 9755, AMD EPYC 9R45, Intel Xeon, Intel Xeon 6975P-C).", "search of the defect's forms with the learned potential PET-MAD, 6 runs (235 to 237 atoms): 326 to 526 s each on 16 vCPUs (AMD EPYC, Intel Xeon).", "r²SCAN single point with a search for lower states in our DFT code, 7 runs (235 to 237 atoms): 93 to 739 s each on 16 vCPUs (AMD EPYC, Intel Xeon).", "r²SCAN rough single points on the proposed forms in our DFT code, 9 runs (235 to 237 atoms): 53 to 126 s each on 16 vCPUs (AMD EPYC, AMD EPYC 9R45, Intel Xeon, Intel Xeon 6975P-C, Intel Xeon Platinum 8488C).", "relaxations with a learned potential, and not DFT, 12 runs (235 to 237 atoms): 5 to 15 s each on one shared H100.", "HSE06 relaxation in our DFT code, 7 runs (235 to 237 atoms): 245 to 1,806 s each on 16 vCPUs (AMD EPYC, AMD EPYC 9755, Intel Xeon).", "HSE06 single point with a search for lower states in our DFT code (236 atoms): 29 s on one H200.", "HSE06 single point with a search for lower states in our DFT code, 6 runs (235 to 237 atoms): 585 to 1,630 s each on 32 vCPUs (AMD EPYC, AMD EPYC 9755, Intel Xeon).", "HISS single point with a search for lower states in our DFT code, 5 runs (235 atoms): 586 to 2,258 s each on 32 vCPUs (AMD EPYC, AMD EPYC 9755, Intel Xeon).", "HISS single point with a search for lower states in our DFT code (236 atoms): 48 s on one H200.", "TASK single point with a search for lower states in our DFT code, 5 runs (235 atoms): 11 to 17 s each on one H100.", "TASK single point with a search for lower states in our DFT code (236 atoms): 90 s on 16 vCPUs (AMD EPYC).", "r²SCAN relaxation in our DFT code, 8 runs (236 to 237 atoms): 10 to 14 s each on one H100.", "r²SCAN single point with a search for lower states in our DFT code (237 atoms): 11 s on one H100.", "HSE06 relaxation in our DFT code (237 atoms): 15 s on one H100.", "HSE06 single point with a search for lower states in our DFT code (237 atoms): 30 s on one H100.", "HISS single point with a search for lower states in our DFT code (237 atoms): 45 s on one H100."]}